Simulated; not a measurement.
{"material": "amorphous Hf₅₆Ta₂₃Y₂₁ oxide", "family": "amorphous high-κ oxides", "design": {"base": "Hf", "second": "Ta", "second_percent": 23, "third": "Y", "third_percent": 21, "fourth": null, "fourth_percent": 0, "nitrogen": 0}, "nominal_atomic_percent": {"Hf": 18.6, "O": 66.78, "Ta": 7.64, "Y": 6.98}, "method": "One cell of this glass, which learned potentials quenched from the melt and DFT then relaxed. One cell's values scatter about the glass's. Springs kept the hot anions from pairing. So fast a quench leaves more disorder than a real glass has, and the composition may really crystallise or unmix. VASP then calculated the cells in r²SCAN+rVV10 at one k-point, without spin. A cell counts as relaxed if no force is over 0.15 eV/Å. A learned potential proposes how the ions follow a strain or a field, and directions in which it slides are pinned. That can leave one cell's modulus a fifth too high. The moduli are Voigt's averages, an upper bound. Neighbours are counted within 1.32 times the cation's usual distance to its three nearest anions, and their means are over the cations. The mean bond length averages each kind of bond's median. The formation energy is from the elements' crystals and molecules, whose runs had their own cutoff and k-meshes, with no correction. The electrons' responses are plain r²SCAN's. The spectrum is of independent electrons on a finer mesh, with the empty bands raised by HSE06's shift. Tauc's line is fitted where α is 30,000 to 200,000 per cm, and no gap is given where it ends well below the cells' lowest transitions. The index is at 633 nm, from ε∞ in a finite field, with that spectrum's dispersion.", "check_against_measurements": {"summary": "Against measurements on dense films and bulk glasses of oxides and oxynitrides, this method's mean error, and its root-mean-square error in a change, were: density 1% low and 5% (45 cases); Young's modulus 18% low and 21% (29 cases); index 1% high and 3% (34 cases); dielectric constant κ 3% low and 37% (76 cases); Tauc gap 13% low and 23% (31 cases, and 1 with no value). Over amorphous materials of all sorts, they were 1% high and 2% for 50 bond lengths, and 1% high and 13% for 53 coordination numbers. No formation energy or thermal conductivity was compared.", "properties": {"density": {"bar": "met", "least_change_taken_as_resolved": "12%"}, "Young's modulus": {"bar": "missed, with an error in a change of 21% (23% among films), against a bar of 11% and 64% for predicting no change", "least_change_taken_as_resolved": "26%"}, "refractive index": {"bar": "missed, with an error in a change of 4.1% among films, against a bar of 3.5% and 19% for predicting no change", "least_change_taken_as_resolved": "7%"}, "dielectric constant κ": {"bar": "missed, with an error in a change of 37% (45% among films), against a bar of 15% and 90% for predicting no change", "least_change_taken_as_resolved": "57%"}, "Tauc gap": {"bar": "missed, with an error in a change of 23%, against a bar of 9% and 39% for predicting no change", "least_change_taken_as_resolved": "26%"}, "mean bond length": {"bar": "missed, with an error in a change of 2.7% among films, against a bar of 2% and 22% for predicting no change", "least_change_taken_as_resolved": "4%"}, "mean coordination number": {"bar": "missed, with an error in a change of 13% (15% among films), against a bar of 10% and 69% for predicting no change", "least_change_taken_as_resolved": "17%"}}}, "atoms_in_the_cell": {"Hf": 18, "O": 65, "Ta": 8, "Y": 6}, "density_g_per_cm3": 8.311, "youngs_modulus_gpa": 131.298, "mean_coordination": 6.375, "mean_bond_length_angstrom": 2.118, "formation_energy_ev_per_atom": -3.584, "static_dielectric_constant": 16.974, "refractive_index": 2.077, "tauc_gap_ev": 5.043, "bulk_modulus_gpa": 110.911, "shear_modulus_gpa": 50.395, "electronic_dielectric_constant": 4.18, "hse06_gap_between_levels_at_gamma_ev": 4.938, "failures": [], "structure_from_the_learned_potential": {"cubic_cell_side_angstrom": 10.818, "positions_angstrom": {"Hf": [[8.792, 6.876, 0.124], [3.056, 8.844, 10.421], [4.285, 3.06, 2.993], [1.454, 5.952, 8.6], [3.359, 8.797, 2.727], [10.784, 3.109, 7.997], [5.782, 1.614, 10.402], [3.108, 0.483, 8.194], [8.555, 6.262, 7.806], [7.048, 3.386, 7.504], [6.511, 8.115, 2.265], [3.927, 5.821, 1.246], [1.984, 0.905, 4.998], [2.654, 8.514, 5.903], [6.23, 8.783, 9.925], [7.712, 2.936, 4.335], [2.34, 3.094, 10.415], [0.576, 10.642, 0.419]], "O": [[3.994, 4.27, 4.617], [3.087, 10.008, 4.422], [8.14, 1.922, 6.299], [1.973, 2.352, 8.386], [0.18, 1.719, 6.475], [1.732, 10.233, 6.735], [5.218, 9.667, 2.81], [5.185, 7.431, 8.504], [5.392, 5.152, 10.661], [5.882, 2.108, 3.985], [6.758, 4.164, 5.635], [3.017, 4.001, 1.496], [7.217, 6.293, 1.384], [9.526, 9.728, 4.966], [4.612, 7.139, 2.856], [9.466, 10.471, 7.369], [10.226, 6.627, 8.949], [6.822, 9.572, 8.127], [8.98, 4.212, 7.711], [9.542, 3.847, 4.776], [0.641, 4.142, 9.76], [6.638, 1.714, 8.547], [5.429, 2.674, 1.279], [4.315, 9.827, 6.757], [8.619, 4.891, 0.047], [1.928, 7.969, 4.029], [1.75, 7.726, 9.551], [3.065, 5.253, 9.979], [10.492, 6.918, 1.149], [3.355, 5.7, 7.571], [1.76, 10.354, 9.469], [3.84, 1.769, 9.848], [1.119, 1.756, 0.347], [7.786, 7.439, 9.253], [9.42, 7.638, 6.554], [6.75, 5.258, 8.31], [7.595, 8.549, 0.614], [1.661, 2.963, 4.783], [4.438, 7.528, 5.726], [10.054, 9.752, 10.038], [4.801, 7.979, 0.427], [7.928, 3.667, 2.485], [4.34, 9.949, 9.371], [6.768, 9.45, 5.421], [0.148, 0.613, 4.146], [5.414, 4.848, 2.467], [6.648, 10.701, 10.611], [8.532, 1.084, 3.99], [2.419, 7.285, 1.508], [2.484, 9.918, 1.19], [3.324, 1.413, 3.522], [0.001, 3.201, 2.281], [0.118, 9.399, 2.203], [9.633, 0.693, 1.347], [3.473, 1.459, 6.35], [7.177, 7.093, 3.879], [8.074, 9.309, 3.028], [0.975, 5.599, 3.412], [9.779, 1.922, 9.285], [7.45, 2.793, 10.741], [0.996, 4.614, 7.102], [1.442, 7.468, 7.033], [4.91, 3.724, 7.921], [9.818, 7.398, 3.876], [7.06, 7.09, 6.375]], "Ta": [[4.824, 5.447, 8.767], [5.778, 8.574, 6.886], [9.556, 0.707, 5.819], [0.327, 3.916, 3.878], [6.875, 4.319, 1.066], [8.357, 8.141, 5.027], [9.523, 10.525, 2.967], [0.481, 7.329, 2.772]], "Y": [[5.487, 5.865, 4.653], [5.124, 0.171, 4.595], [3.024, 3.712, 6.518], [9.745, 2.981, 0.401], [8.41, 0.271, 9.177], [0.171, 8.918, 8.16]]}}, "structure_relaxed_by_dft": {"cubic_cell_side_angstrom": 10.759, "positions_angstrom": {"Hf": [[8.785, 6.863, 0.102], [3.039, 8.795, 10.383], [4.27, 3.035, 2.965], [1.415, 5.911, 8.549], [3.363, 8.802, 2.724], [10.719, 3.074, 7.941], [5.728, 1.59, 10.318], [3.105, 0.473, 8.161], [8.492, 6.209, 7.76], [6.999, 3.332, 7.507], [6.478, 8.059, 2.258], [3.9, 5.81, 1.273], [1.971, 0.893, 4.967], [2.63, 8.468, 5.879], [6.21, 8.738, 9.901], [7.691, 2.943, 4.31], [2.321, 3.102, 10.36], [0.572, 10.594, 0.407]], "O": [[3.969, 4.23, 4.592], [3.111, 9.964, 4.432], [8.1, 1.929, 6.26], [1.97, 2.347, 8.318], [0.193, 1.7, 6.411], [1.693, 10.177, 6.685], [5.217, 9.634, 2.821], [5.126, 7.405, 8.488], [5.333, 5.163, 10.621], [5.859, 2.121, 3.956], [6.716, 4.129, 5.637], [3.001, 3.979, 1.483], [7.188, 6.264, 1.367], [9.488, 9.658, 4.923], [4.562, 7.106, 2.867], [9.396, 10.403, 7.335], [10.152, 6.599, 8.922], [6.788, 9.513, 8.106], [8.929, 4.171, 7.692], [9.476, 3.921, 4.737], [0.615, 4.121, 9.688], [6.538, 1.596, 8.437], [5.43, 2.663, 1.256], [4.257, 9.756, 6.802], [8.598, 4.879, 0.052], [1.907, 7.977, 4.002], [1.772, 7.69, 9.447], [3.019, 5.222, 9.912], [10.495, 6.83, 1.111], [3.334, 5.661, 7.506], [1.748, 10.295, 9.417], [3.782, 1.756, 9.816], [1.092, 1.768, 0.344], [7.718, 7.38, 9.204], [9.368, 7.597, 6.53], [6.696, 5.229, 8.263], [7.596, 8.514, 0.626], [1.663, 2.941, 4.759], [4.416, 7.503, 5.689], [10.0, 9.642, 10.0], [4.786, 7.948, 0.469], [7.911, 3.562, 2.399], [4.345, 9.938, 9.386], [6.742, 9.403, 5.408], [0.144, 0.594, 4.098], [5.393, 4.828, 2.462], [6.64, 10.653, 10.604], [8.465, 1.075, 3.973], [2.409, 7.307, 1.475], [2.464, 9.907, 1.192], [3.3, 1.391, 3.471], [0.014, 3.206, 2.282], [0.108, 9.33, 2.181], [9.556, 0.699, 1.313], [3.485, 1.428, 6.301], [7.129, 7.012, 3.858], [8.024, 9.23, 3.039], [1.066, 5.59, 3.386], [9.744, 1.876, 9.243], [7.339, 2.874, 10.484], [0.968, 4.586, 7.03], [1.405, 7.398, 6.966], [4.879, 3.668, 7.914], [9.766, 7.314, 3.845], [7.008, 7.029, 6.346]], "Ta": [[4.785, 5.419, 8.726], [5.747, 8.519, 6.859], [9.5, 0.682, 5.782], [0.35, 3.936, 3.873], [6.842, 4.314, 1.033], [8.315, 8.07, 4.985], [9.46, 10.471, 2.936], [0.5, 7.3, 2.738]], "Y": [[5.445, 5.815, 4.665], [5.118, 0.207, 4.616], [3.011, 3.67, 6.496], [9.684, 2.974, 0.409], [8.361, 0.242, 9.154], [0.159, 8.862, 8.094]]}}, "run_times": ["melt and quench on the learned potential PET-MAD-S 1.6 (with VASP's single points, to correct its pressure), 6 runs (96 to 102 atoms): 3,623 to 5,974 s each on 4 vCPUs (Intel Xeon).", "r²SCAN+rVV10 relaxation in VASP, 6 runs (96 to 102 atoms): 300 to 687 s each on 16 vCPUs (AMD EPYC, Intel Xeon).", "r²SCAN response to a field in VASP, 4 runs (97 to 102 atoms): 951 to 2,347 s each on 16 vCPUs (AMD EPYC, Intel Xeon).", "r²SCAN+rVV10 force constants in VASP, 4 runs (97 to 102 atoms): 573 to 809 s each on 16 vCPUs (AMD EPYC).", "r²SCAN+rVV10 elastic constants in VASP, 6 runs (96 to 102 atoms): 929 to 1,667 s each on 16 vCPUs (AMD EPYC, Intel Xeon).", "HSE06 levels in VASP, 4 runs (97 to 102 atoms): 278 to 382 s each on 16 vCPUs (AMD EPYC).", "r²SCAN optical spectrum in VASP, 4 runs (97 to 102 atoms): 743 to 1,313 s each on 16 vCPUs (AMD EPYC, Intel Xeon)."]}